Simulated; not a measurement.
{"formula": "Ta2O5", "space_group": "Cm", "property": "point defect", "of": {"defect": "interstitial O"}, "method": {"name": "HSE06 supercell at one k-point, with the atoms held where r²SCAN left them after a search in PBEsol, and corrected for its size", "program": "VASP 6.6.1, with our DFT code for the band gap and the permittivities, and pydefect 0.10.1 for the correction"}, "notes": ["Charges from +4 to −2 were calculated, in a supercell of 84 atoms whose images lie 10.0 Å apart. There, at one mean-value k-point, away from Γ, VASP relaxed 30 defect structures with PBEsol, and then, with r²SCAN, the best at each charge that the defect held. A relaxation stops, often at its first step in the second functional, once it is predicted to gain under 4 meV more in the first or 8 meV in the second, and that gain is counted. One that runs out of steps may have up to 50 meV left. The size correction (after Kumagai and Oba) uses a static permittivity of 22 to 33 by axis.", "Each charge's spin was chosen at a k-point that splits degenerate levels, and in PBEsol unless another came close there, so a higher one may be the true one. Only its likeliest places were calculated, so a lower one may have been missed. Only the nearest neighbours are listed, so longer bonds may be left out.", "The remaining notes are on the crystal's structure and ground state.", "In a wide-gap oxide of Ti, V, Nb, Ta, Mo or W, the gap in r²SCAN is typically 0 to 15% below the measured edge of absorption, by our tests."], "caution": "Some of these results are doubtful; see the notes after them.", "values": {"host_band_gap_eV": 4.64, "stable_charges": [3, 2, -2], "further_charges_may_be_stable": true, "transition_levels": [{"charges": "+3/+2", "above_valence_band_eV": 0.7, "below_conduction_band_eV": 3.94}, {"charges": "+2/-2", "above_valence_band_eV": 1.45, "below_conduction_band_eV": 3.18}]}, "structure": {"cell": {"a": 12.646, "b": 6.989, "c": 7.149, "beta": 121.84}, "sites": [["Ta", "2a", 0, 0, 0], ["Ta", "2a", 0.0483, 0, 0.5536], ["Ta", "2a", 0.4796, 0, 0.4523], ["Ta", "2a", 0.5438, 0, 0.0457], ["Ta", "4b", 0.2739, 0.2641, 0.0405], ["O", "2a", 0.0739, 0, 0.3191], ["O", "2a", 0.3158, 0, 0.161], ["O", "2a", 0.5091, 0, 0.7393], ["O", "2a", 0.5946, 0, 0.3662], ["O", "2a", 0.7285, 0, 0.1449], ["O", "2a", 0.8262, 0, 0.9457], ["O", "2a", 0.9562, 0, 0.7042], ["O", "4b", 0.1249, 0.208, 0.0603], ["O", "4b", 0.165, 0.1949, 0.737], ["O", "4b", 0.4238, 0.2005, 0.9943], ["O", "4b", 0.4255, 0.269, 0.3751]], "relaxed_in": "r²SCAN", "starting_structure": "a calculated one from the Materials Project"}, "ground_state": {"method": "r²SCAN", "program": "our DFT code", "energy_above_hull_meV_per_atom": 56, "magnetic_order": "none"}, "notes_on_the_results": {"notes": ["VASP then ran HSE06 on seven of the defect's structures and on the perfect cell, with the atoms held. Those are the states that were stable in r²SCAN or might become so, and the hybrid hasn't tested any other charge. The valence-band top is the perfect cell's highest level, moved by r²SCAN's step from its k-point to the true top, and the gap of 4.6 eV is HSE06's by our DFT code. These values leave out spin–orbit coupling, which narrows the ground state's gap by 0.04 eV.", "As the Fermi level rises through the gap, the defect's charge goes from +3 to +2, then −2. (+3/+2) lies 0.70 eV above the valence-band top and 3.94 eV below the conduction-band bottom. (+2/−2) lies 1.45 eV above the valence-band top and 3.18 eV below the conduction-band bottom. It takes more than one electron at once (negative U), and there the charge +1 lies 0.03 eV higher, 0 lies 0.46 eV higher and −1 lies 0.51 eV higher.", "Counting from the valence-band top, the study from r²SCAN's energies, in the same gap, has (+3/+2) at 0.67 eV; (+2/−2) at 1.37 eV.", "At a charge of −2, it has 3 Ta at 1.95 to 2.06 Å and 3 O at 2.23 to 2.27 Å, and 2 O atoms have moved 0.8 Å away from it. At a charge of +2, with two unpaired electrons and 94% of the atoms' spin on two O, it has 1 O at 1.22 Å, and one O atom has moved 1.1 Å towards it. At a charge of +3, with one unpaired electron and 90% of the atoms' spin on three O, it has 2 O at 1.36 to 1.39 Å.", "At a charge of +3, HSE06 leaves a force of 1.6 eV/Å, net of any in the perfect cell, on an atom, so that state might gain up to some tenths of an eV by relaxing.", "In the study in r²SCAN, the last hole at a charge of +3 is bound hardly more deeply, if at all, than one that traps itself in the perfect crystal, which gains 0.72 eV with its self-interaction avoided. So it may belong or pass to the host, and that charge may not be stable. In such a compound of Ta, HSE06's gap may be too wide as well as too narrow, and the levels' depths err with it.", "The remaining notes are on the crystal's structure and ground state.", "The crystal lies 56 meV per atom above another structure of this formula, one built by analogy with a form of Nb₂O₅, in space group C2/c.", "Another structure of this formula, one from the Materials Project in space group C2/m, lies 42 meV per atom below the crystal."], "on_the_method": {"known_error": "This sort of defect wasn't checked systematically, but donors' levels deeper than 0.1 eV were 0.3 eV from measured ones on average, and anion vacancies' 0.5 eV."}}, "run_times": {"this_property": ["Our DFT code, r²SCAN single point (21 atoms, 48 k-points): 16 s on 4 vCPUs (AMD EPYC).", "Our DFT code, HSE06 single point with band energies (21 atoms, 3×3×3 k-mesh, bands at 6 k-points): 1.9 min on 16 vCPUs (AMD EPYC).", "Our DFT code, r²SCAN single point with band energies (21 atoms, 75 k-points, bands at 4 k-points): 26 s on 4 vCPUs (AMD EPYC).", "Our DFT code, r²SCAN DFPT Γ-point phonons, permittivity and Born charges with their ground state (21 atoms, 48 k-points, further k-points of its own for the field's response): 69 s on 16 vCPUs (AMD EPYC).", "pydefect, finite-size charge corrections, 45 runs: 2 to 5 s each on 4 vCPUs, summing to 2.1 min.", "Its runs, timed or not, include those on the perfect crystal, and the semilocal search for the defect's structures."]}}